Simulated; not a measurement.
{"formula": "Ca4TiTa3N8", "space_group": "R-3m", "property": "optical response and colour of a metal", "method": {"name": "r²SCAN", "program": "dft", "known_error": "In our tests on 21 metals, its reflectance near 633 nm missed the measured one by 4 percentage points in the median, but by 19 to 28 in copper, TiN and AuAl₂, and in an earlier test by 38 in VN."}, "notes": ["The spectrum is that of independent particles, without local fields or spin–orbit coupling. The free electrons' damping isn't calculated, but taken as 0.1 eV. The transitions between bands are smeared by 0.1 eV, and their lifetimes, which would smooth peaks and dips, are left out.", "A reflectance is a flat surface's at normal incidence, and the colour is that of its mirror reflection in daylight. They and ε are means over polarisations. The film is free-standing and has that mean ε, and the sunlight is AM1.5G. The sphere is far smaller than the wavelength, and a value for a range is a mean over photon energy. The dip is the lowest clear local minimum from 390 to 750 nm, and its place is only rough.", "The lowest plasmon is taken as the first energy at which ε₁ rises through zero with an ε₂ under 2, or under 5 if that zero is sharp. The strongest peak of energy loss can lie far higher."], "structure": {"cell": {"a": 6.311, "c": 16.569}, "sites": [["Ca", "3a", 0, 0, 0], ["Ca", "9e", 0.5, 0, 0], ["Ti", "3b", 0, 0, 0.5], ["Ta", "9d", 0.5, 0, 0.5], ["N", "6c", 0, 0, 0.2376], ["N", "18h", 0.1657, 0.8343, 0.0969]], "relaxed_in": "r²SCAN", "starting_structure": "a calculated one from the Alexandria database"}, "values": {"unscreened_plasma_energy_of_free_electrons_eV": 4.79, "least_unscreened_plasma_energy_over_polarisations_eV": 3.95, "polarisation_of_plasmon_and_onset": "across c", "lowest_plasmon_eV": 1.71, "interband_onset_eV": null, "width_of_clear_window_above_plasmon_eV": 0.0, "reflectance_percent": {"450 nm": 28, "550 nm": 21, "633 nm": 19, "650 nm": 17}, "permittivity_at_633_nm": {"ε1": 5.5, "ε2": 3.3}, "dip_in_reflectance": {"wavelength_nm": 690, "reflectance_percent": 13}, "interband_ε2": {"0.5 eV": 1.3, "0.75 eV": 0.56, "1 eV": 0.65, "1.25 eV": 0.88, "1.5 eV": 1.2, "2 eV": 3.7, "3 eV": 6.9, "5 eV": 3.7}, "colour_CIELAB": {"L*": 54, "a*": 1, "b*": -10, "C*": 10}, "sunlight_absorbed_by_an_opaque_piece_percent": 56, "daylight_through_a_10_nm_film_percent": 65, "width_of_hyperbolic_range_eV": 0.12, "absorption_of_a_small_sphere_in_water_um2_per_um3": {"400 to 700 nm": 11, "700 to 1350 nm": 23}, "mean_interband_ε2_from_800_to_2500_nm": 0.82}, "ground_state": {"method": "r²SCAN", "program": "dft", "energy_above_hull_meV_per_atom": 21, "magnetic_order": "none"}, "notes_on_the_results": {"notes": ["The free electrons' plasma energy is 4.79 eV (5.2 across c and 4.0 along c). The plasmon is given for light polarised across c, where the crystal conducts best. With the transitions between bands, the lowest plasmon lies at 1.71 eV, where that polarisation's ε₁ rises through zero and ε₂, with the free electrons' part, is 2.0. By axis, the lowest plasmons are: 1.71 eV across c and 1.34 eV along c.", "Up to 8 eV, the mean ε₂ of the transitions between bands has local peaks of 6.9 at 3.1 eV, 7.1 at 6.4 eV and 8.9 at 7.6 eV. For light polarised across c, the ε₂ of the transitions between bands is already over 1 at 0.3 eV, the lowest energy that is looked at, so no onset is given. But it falls under 1 higher up. Counting only energies below 5 eV, it stays there longest from 0.63 eV, and that stretch ends at 1.05 eV. It is over 1 at the plasmon, so no clear window, in which it would stay under 1, opens there.", "At 633 nm, by axis, ε is 3.2 + 2.2i across c and 9.9 + 5.6i along c. Depending on the polarisation, it reflects 13% across c and 31% along c, a contrast of 18 points.", "Between 0.5 and 5 eV, a small sphere of it in water absorbs with its most prominent peak at 1.45 eV, where its cross-section for each volume is 43 μm² per μm³ and ε is −3.5 + 2.5i for the polarisation that absorbs most. The sphere's plasmon needs ε₁ near −3.5 and a small ε₂.", "From 1.39 eV to 1.51 eV the crystal is hyperbolic: ε₁ is negative for one polarisation and positive for another, and in both larger in size than ε₂. The loss matters least at 1.41 eV, where ε is −4.2 + 2.5i across c and 1.1 + 0.68i along c. Its lower end is set by the positive ε₁, and just beyond it ε is 0.66 + 0.70i along c. Its upper end is set by the negative ε₁, and just beyond it ε is −2.5 + 2.5i across c."]}, "run_times": {"this_property": ["r²SCAN single point with independent-particle optics (16 atoms, 7×7×7 k-mesh, 169 bands, k·p interpolation between the k-points): 1.7 min on 4 vCPUs (AMD EPYC)."]}}